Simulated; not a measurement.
{"formula": "Ag5Au6Zn", "space_group": "C2/m", "property": "plasma frequency and Fermi velocity", "method": {"name": "r²SCAN", "program": "The DFT code and BoltzTraP2 26.3.1", "known_error": "In our tests on 28 metals, its plasma frequencies missed the measured ones by 13% in the median and were mostly too high, most of all in the magnets Fe and FeSn, at 1.7 and 2.6 times the measured."}, "notes": ["The sums over the Fermi surface are at 300 K, without spin–orbit coupling. The plasma frequency is Drude's, unscreened. All electrons are taken to have one mean free path λ, which isn't calculated. Correlations that make electrons heavier are left out."], "caution": "Some of these results are doubtful; see the notes after them.", "values": {"plasma_frequency_eV": 7.78, "rms_fermi_velocity_1e5_m_per_s": 12.0, "resistivity_times_mean_free_path_1e-16_ohm_m2": 10.1, "lowest_plasma_frequency_eV": 7.25, "highest_plasma_frequency_eV": 8.18, "resistivity_times_mean_free_path_along_best_axis_1e-16_ohm_m2": 9.13, "resistivity_times_mean_free_path_along_worst_axis_1e-16_ohm_m2": 11.4}, "structure": {"cell": {"a": 9.487, "b": 8.688, "c": 5.066, "beta": 99.71}, "sites": [["Ag", "2a", 0, 0, 0], ["Ag", "4g", 0, 0.3336, 0], ["Ag", "4h", 0, 0.1681, 0.5], ["Au", "4i", 0.2542, 0, 0.741], ["Au", "8j", 0.2455, 0.3356, 0.751], ["Zn", "2d", 0, 0.5, 0.5]], "relaxed_in": "r²SCAN", "starting_structure": "a calculated one from the Alexandria database"}, "ground_state": {"method": "r²SCAN", "program": "dft", "energy_above_hull_meV_per_atom": 42, "magnetic_order": "none"}, "notes_on_the_results": {"notes": ["The plasma frequency is 8.18 eV at 13° from the normal to the ab plane, 7.89 along b and 7.25 at 13° from a, with a root mean square of 7.78. On their own k-mesh, these sums have 0.27 states per eV and atom at the Fermi level.", "The resistivity times λ is 9.13 × 10⁻¹⁶ Ω m² at 8° from the normal to the ab plane, 9.95 along b and 11.4 at 8° from a, with a harmonic mean of 10.1.", "A check of the slopes at some points suggests that the interpolation makes the plasma frequency about 4% too low.", "The remaining notes are on the crystal's structure and ground state.", "Another structure of this formula, one from Alexandria in space group Cmmm, lies 29 meV per atom below the crystal."]}, "run_times": {"this_property": ["r²SCAN single point with band energies, 42 runs (12 atoms, 252 k-points): from 14 s (bands at 306 k-points) to 1.9 min (bands at 686 k-points) on 16 vCPUs, summing to 33 min.", "BoltzTraP2, band interpolation and Boltzmann transport, 4 runs (12 atoms): from 9 s (6 bands, 115 irreducible k-points) to 37 s (7 bands, 2,211 irreducible k-points) on 4 vCPUs (AMD EPYC), summing to 70 s.", "BoltzTraP2, band interpolation and Boltzmann transport, 2 runs (12 atoms, 7 bands): 96 s (6,014 irreducible k-points) and 10 min (13,719 irreducible k-points) on 32 vCPUs.", "Together these used 15 vCPU-hours."]}}